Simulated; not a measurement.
{"formula": "LaGaO3", "space_group": "R-3c", "property": "point defect", "of": {"defect": "Mg on Ga's site"}, "method": {"name": "r²SCAN supercell at one k-point, searched from several starting structures in PBEsol, relaxed in VASP, given its energies by single points in our DFT code, corrected for its size, and set against HSE06's band edges", "program": "VASP 6.6.1 for the supercells' structures, with our DFT code for their energies, our DFT code for the band edges and the permittivity, and pydefect 0.10.1 for the correction", "known_error": "Twenty-four acceptors' levels were 0.26 eV from measured ones on average, and mostly too deep, and localised holes were up to 0.8 eV too deep; formation energies were 0.5 eV off for Schottky and Frenkel pairs, nearly all in halides, and a like calculation of neutral oxygen vacancies was 0.8 eV off. All those tests but the oxygen vacancies' had VASP's energies for the supercells, and not our DFT code's. The cells weren't relaxed again in our DFT code, which would usually change the energies only slightly. A capture's relaxation and emission peak are more sensitive to that."}, "notes": ["Charges from +3 to −1 were calculated, in a supercell of 60 atoms whose images lie 9.5 Å apart. There, at one mean-value k-point, away from Γ, VASP relaxed twelve defect structures with PBEsol, and then, with r²SCAN, the best at each charge that the defect held. A relaxation stops, often at its first step in the second functional, once it is predicted to gain under 4 meV more in the first or 8 meV in the second, and that gain is counted. One that runs out of steps may have up to 50 meV left. The size correction (after Kumagai and Oba) uses a static permittivity of 25 to 42 by axis.", "The remaining notes are on the crystal's structure and ground state.", "The gap in r²SCAN is typically 20 to 30% too narrow, by our tests."], "caution": "Some of these results are doubtful; see the notes after them.", "values": {"host_band_gap_eV": 5.47, "stable_charges": [1, 0, -1], "transition_levels": [{"charges": "+1/0", "above_valence_band_eV": null, "below_conduction_band_eV": null}, {"charges": "0/-1", "above_valence_band_eV": 0.62, "below_conduction_band_eV": 4.85, "kind": "hole localised at the defect"}], "formation_energy_with_fermi_level_at_valence_band_top_eV": {"+1": null, "0": 1.55, "-1": 2.18}, "formation_energy_with_fermi_level_in_mid_gap_eV": -0.56, "growth_for_these_energies": {"favours_the_defect": "most", "chemical_potentials_from_elements_at_0_K_eV": {"Mg": -4.85, "Ga": -3.84}, "in_equilibrium_with": ["O₂ gas at 1000 K and 1 bar", "solid La₄Ga₂O₉ from the Materials Project", "solid MgO from the Materials Project"]}, "unpaired_electrons": {"+1": null, "0": 1, "-1": 0}, "capture_of_a_carrier": {"charge_before": 0, "captures": "electron", "zero_phonon_line_eV": 4.85, "relaxation_energy_eV": 1.01, "mean_phonon_energy_meV": 51, "huang_rhys_factor": 19.9, "classical_barrier_to_nonradiative_capture_eV": 3.63, "emission_peak_if_radiative_eV": 3.83, "emission_width_at_300_K_eV": 0.62}}, "structure": {"cell": {"a": 5.531, "c": 13.351}, "sites": [["La", "6a", 0, 0, 0.25], ["Ga", "6b", 0, 0, 0], ["O", "18e", 0.4389, 0, 0.25]], "relaxed_in": "r²SCAN", "starting_structure": "a calculated one from the Materials Project"}, "ground_state": {"method": "r²SCAN", "program": "our DFT code", "energy_above_hull_meV_per_atom": 0, "magnetic_order": "none"}, "notes_on_the_results": {"notes": ["Aligned by the mean electrostatic potential, HSE06's valence-band top lies 0.75 eV below r²SCAN's, and its conduction-band bottom 0.28 eV above r²SCAN's, whose gap is 4.44 eV with the supercell's settings. Unless it is said below, a deep level stays put while those edges move, so its depth changes by that edge's shift.", "The formation energies and levels are from single points in our DFT code with r²SCAN, at the same k-point, on the structures that VASP relaxed: the perfect cell's and the defect's at charges of +2, +1, 0 and −1, and also as the trapped hole distorts it. The elements' energies are our DFT code's too, as the chemical potentials are. The structures, the spins, the orbitals that decide which states count and the relaxation that follows a capture are VASP's. So are r²SCAN's own gap and band edges above, and the energy by which the perfect crystal traps a carrier, which therefore compares only roughly with the energies here.", "The level (+1/0) isn't settled, since if the localised hole comes out too deep, it comes out too near the valence band. At the level (0/−1) the hole is localised on a pair of O that were 2.75 Å apart. Its energy is taken from the orbital that it empties, in the distorted cell with that orbital filled, since r²SCAN would spread it out, and moves with the valence-band top from r²SCAN to HSE06.", "At a charge of −1, it has 6 O at 2.03 Å, where Ga had 6 O at 1.98 Å. At a charge of +1, it has 6 O at 1.91 to 2.05 Å, where Ga had 6 O at 1.98 Å, and one O atom has moved 0.9 Å off its site. At a charge of 0 the defect has the localised hole. It is shared by two O, which close from 2.75 to 2.47 Å and hold 42% and 32% of its orbital.", "At a charge of 0 the defect can capture an electron from the conduction-band bottom, which frees 4.85 eV. The atoms then move, by 2.6 amu^½ Å in mass-weighted distance, and give 1.01 eV to phonons, so the emission peaks at 3.83 eV. Of that relaxation, 0.38 eV is the correction for the cell's size, mostly for the ions' polarisation beyond it. The motion and its forces are only those within the cell. By the forces that set off that motion, the phonons' mean energy is 51 meV, and so the Huang–Rhys factor is 20. That makes the band 0.53 eV wide at half its height in the cold, and 0.62 eV at 300 K. The two states' parabolas cross 3.6 eV up, which is the classical barrier to capture without light. Any error in HSE06's gap passes into these energies. Stiff modes rule the phonons' mean energy, so the Huang–Rhys factor is a lower bound. In our tests in GaN, this method's emission peaks were 0.15 to 0.9 eV too low.", "Much of the conduction-band bottom lies on La, whose 4f levels r²SCAN misplaces, so the defect's levels are less sure than usual.", "By this method a hole also traps itself in the perfect crystal, by 0.34 eV, so no more than the rest of its depth binds it to the defect.", "O₂ is taken as no richer than at 1000 K and 1 bar, and all else is at 0 K. With the Fermi level less than 3.29 eV below the conduction-band bottom its energy is below zero, so it would form until it had pushed the Fermi level back.", "The charge 0 is stable by only 0.09 eV, which is within this method's error, so it may not be stable at all. This Mg has no valence electron left to give once the defect's charge is −1, so at +1 the further holes are on the host's atoms, some of which may have formed a new bond. Only the nearest neighbours are listed, so longer bonds may be left out. HSE06 often makes so wide a gap too narrow, by a few tenths of an eV or, in the widest, by over 2 eV, so levels may lie further from one edge or both than is given, and one just inside the true gap may be missed. The edges' error also passes into the formation energies of charged states, and of those with a shallow or localised carrier.", "Another form of this crystal is 1 meV per atom lower, so this one may be unstable to a distortion that this supercell can't hold.", "With two or more holes, this defect may have a lower structure than the search found, since two O atoms can then bond, and not every pair was tried. So the values that this is likeliest to change aren't given, and the others are for the structures that were found."]}, "run_times": {"this_property": ["Our DFT code, r²SCAN single point, 7 runs: from 5 s (10 atoms, 80 k-points) to 90 s (60 atoms, 1 k-point, spin-polarised) on 4 vCPUs, summing to 5.5 min.", "Our DFT code, HSE06 single point with band energies (10 atoms, 50 k-points, bands at 1 k-point): 29 s on 16 vCPUs (AMD EPYC).", "Our DFT code, r²SCAN single point with band energies, 2 runs (10 atoms, 243 k-points): 6 s (bands at 4 k-points) and 6 s (bands at 16 k-points) on 4 vCPUs.", "Our DFT code, r²SCAN DFPT Γ-point phonons, permittivity and Born charges with their ground state (10 atoms, 80 k-points, further k-points of its own for the field's response): 20 s on 16 vCPUs (AMD EPYC).", "pydefect, finite-size charge corrections, 21 runs: 2 to 3 s each on 4 vCPUs (AMD EPYC), summing to 49 s.", "Its runs, timed or not, include those on the perfect crystal, and any on an element, but not those behind its hull of competing phases."]}}